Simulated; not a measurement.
{"title": "A matched pair for the selective deposition of Ru: RuO₄, with SiMe₂(nBu)(NMe₂) as the inhibitor, on Ru(0001) and on SiO₂", "precursor": "RuO₄ [ruthenium tetroxide]", "inhibitor": "SiMe₂(nBu)(NMe₂) [butyl(dimethylamino)dimethylsilane]", "co-reactant": "H₂ [hydrogen]", "series": ["Selective deposition: RuO₄ [ruthenium tetroxide], after each inhibitor, on two surfaces. The first is bare Ru(0001), and the second is amorphous SiO₂ with 4.1 OH per nm²"], "method": "Plane-wave PAW DFT, on periodic slabs. Learned potentials quenched any glass and proposed the poses and paths, and r²SCAN+rVV10 refined the lowest, so it gives the structures, bond lengths and charges. The other functionals' energies are single points on those structures, with hybrids only where the slab has a gap. A lower pose or path may exist, and only a few sorts of first reaction were searched. On a layer those were up to three sorts at what is left of the surface, and one attack on the inhibitor.", "known_errors": "Such calculations failed our test of whether they predict a measured selectivity. A kinetic rule, which we fixed beforehand, turned their energies into a call of growth on one surface, on the other, or with no selectivity. It was right for 22 of 50 published cases (44%), where always saying “no selectivity” is right for 25. Of the 25 selective cases it got 6 and had 3 backwards, and it called 9 of the other 25 selective. Where all the functionals agreed it was right for 19 of 38. On 24 further cases it got 11, as does that same guess. This tests the slabs, the energies and that rule together, and says nothing of any one energy's accuracy. The simpler comparisons of rates that are given here weren't tested themselves, and neither they nor the methods' agreement should be read as a forecast of whether or where a film grows. Each surface is one small, ideal patch, which is taken to stay as it is. A rate is that of the most reactive site that was found, however scarce, so a face with few such sites can seem as reactive as one with many. Steps, grain boundaries, dirt, later reactions, the precursor's decomposition in the gas and the growth of nuclei are left out, so a ratio of first steps' rates isn't a film's selectivity. This method's transition states missed our check against measurements: r²SCAN+rVV10 put 18 of 19, mostly of small molecules on silicon and metals, lower against the gas than experiments do, and was off by 0.38 eV on average (76% of their mean size, or 3.7 decades in a rate at 250 °C), and rev-vdW-DF2 by 0.30 eV (59%). A second check judged r²SCAN+rVV10's mean errors by pass marks that we fixed beforehand. Its measurements are mostly of small molecules, and its desorptions mostly of weakly bound ones, near 200 K. The 55 free-energy barriers to desorption from metals were 22% off, mostly too high, which passes, but is no better than guessing one value for all (rev-vdW-DF2 was 30% off, mostly too low, and misses). Without Au and Ag r²SCAN+rVV10's error is 32%, which would miss. The 31 on bare oxides and graphite were 18% off, which passes (rev-vdW-DF2 was 29% off, and misses). The 20 prefactors of desorption were 1.5 decades off, mostly too high, which only just passes, but is no better than guessing one value for all. The 16 free-energy barriers to a first reaction on metals were 26% off, mostly too low, which misses (rev-vdW-DF2 was 26% off, mostly too low, and misses). The 14 free-energy barriers to a layer's decomposition on metals were 51% off, mostly too high, which misses, and is no better than guessing one value for all (rev-vdW-DF2 was 50% off, and misses). The worst was four times too high, in a perfect layer that left its fragments no free site, and 3 more layers gave no value. The 10 chances that a precursor reacts at a collision were 4.2 decades off, too high in 8, which misses, and is no better than guessing one value for all (rev-vdW-DF2 was 4.0 decades off, too high in 8, and misses). About half of those references are our estimates from the dose that saturates a face, whereas the calculation is for its best site. The 12 chances that H₂ or CH₄ reacts at a collision with a metal were 1.6 decades off, too high in 12, which passes (rev-vdW-DF2 was 1.0 decades off, too high in 10, and passes). The 43 full layers' densities were 27% off, which misses. On metals the outcome was right for 42 of 43 molecules that react on heating, and 18 of 27 that leave whole, which misses. Another 5 of its slowest cases hadn't ended. No rate was checked for a precursor of Mo, Ru or Hf, on a native oxide, or for any precursor on a layer. The SiO₂ slab isn't in its lowest form. The values here count from the slab as it was prepared, unless they say otherwise.", "definitions": "Energies are electronic ones, in eV, with no zero-point term. A binding energy, a top and a reaction energy count from the surface and the molecule apart, and are negative where they lie lower. A reaction's top is its highest saddle, or what stands in for one, and its products may lie higher still. Its barrier is that top above the whole molecule's bound state, as it's given. No barrier was searched between that state and the gas or a path's start, so the desorption barrier is taken as the binding's size. A reaction's values are those of the site where its path was followed, and its product may lie lower at another. A table of the fastest reaction's rates takes each method's own fastest at each temperature. But on a layer each reaction's way in from the gas was followed too, and gives the top where it's the harder step. A layer's loss counts from the intact layer, with any co-reactant apart. It's that of one of the better-held molecules, so a weaker one may go sooner, and the last ones later. A method that has no value for it is given r²SCAN+rVV10's in the fates. Those and the uptakes are a freshly dosed layer's, before any co-reactant. A star marks what is bound to the surface, and ·H a molecule or ligand that has taken up a hydrogen.", "rates": {"about": "Rates are by transition-state theory, from each named method's energies on r²SCAN+rVV10's structures, with a value for each temperature. The spread is the range of the methods' logarithms. rev-vdW-DF2 and optB88-vdW are close kin, so their agreement shows little. Gases are ideal, with their translation, rigid rotation, symmetry number and spin. Calculated vibrations are r²SCAN+rVV10's harmonic ones, of the whole molecule and of the surface's light atoms that it engages. A small imaginary one counts as real, and any under 50 cm⁻¹ is raised to that. Vibrations from the clean face are r²SCAN+rVV10's harmonic ones for the same sort of state without the inhibitor, so they leave out any entropy that crowding takes. Estimated vibrations come from a rule of ours, which turns a gas's rigid motions into soft vibrations and is fitted to calculated ones, so their prefactors are only typical ones. On 919 calculated states, most of them outside that fit, it misses the free energy's thermal part by 12% on average (about 13-fold in a rate at 280 °C), and by far more with bulky ligands, so it's shifted to match a like calculated state where there is one. Every site is taken to cover 0.2 nm², to match the calculated one, to ignore its neighbours and to trap each molecule that strikes it while it's empty. Desorption follows from that by detailed balance. “At once” marks a constant over kT/h, about 10¹³ s⁻¹, where this theory fails and no spread is given. A reaction's rate is how fast an unreacted site is converted for good, if that were its only reaction. A product can fall back until its by-product leaves, or until a further step uses it up, which is assumed to take a second. Only the time that a site spends unreacted is counted, so a rate can exceed that step's. A layer's group that leaves as a molecule counts as lost only once it's in the gas. An H atom that splits off an arriving molecule on a metal is assumed not to return. The rate includes the wait for a molecule, so it can't exceed the collisions, and methods that all reach that limit may still differ on the barrier. Tunnelling, other conformers and a weakly bound molecule's free gliding are left out, so the spread isn't the whole error. These are single steps on an ideal face, and not rates of growth.", "celsius": [150, 250, 350], "pressures_Pa": {"precursor": 10, "inhibitor": 100, "co-reactant": 100}}, "surfaces": {"Ru(0001)": {"is": "bare Ru(0001)", "work_function_eV": {"r²SCAN+rVV10": 5.15}}, "SiO₂": {"is": "amorphous SiO₂ with 4.1 OH per nm²", "note": "This is one patch of 1.5 nm² of one glass, whose sites differ from each other and from other patches'. It has strained small rings, and hollows about 5 Å deep.", "slab's_band_edges_from_the_vacuum_eV": {"r²SCAN+rVV10": {"highest_filled": -8.15, "lowest_empty": -1.93}, "HSE06-D3(BJ)": {"highest_filled": -9.09, "lowest_empty": -1.75}}}}, "precursor_on_the_clean_surfaces": {"Ru(0001)": {"cell": "1.01 nm², 64 atoms before the gas, 3×3 k-points and 540 eV", "doubts": ["Some of these results are doubtful; see the notes after them."], "whole_molecule": {"held_by": "9 bonds between its O and the face's Ru and 1 bond between its Ru and the face's Ru", "shortest_distances_Å": {"its O to the face's Ru": 2.13, "its Ru to the face's Ru": 2.78}, "its_most_stretched_bond": "Ru–O, by 17%", "bader_charge_of_the_bound_molecule_e": -1.9, "binding_energy_eV": {"r²SCAN+rVV10": -4.76, "rev-vdW-DF2": -4.09, "optB88-vdW": -4.15, "spread": "0.67 eV (14%)"}, "vibrations": "calculated", "desorption": {"log10_prefactor_per_second_at_250_C": 16.8, "log10_rate_constant_per_second": {"r²SCAN+rVV10": [-39.2, -28.5, -21.2], "rev-vdW-DF2": [-31.1, -21.9, -15.7], "optB88-vdW": [-31.9, -22.5, -16.2], "spread": [8.1, 6.6, 5.5]}}}, "fastest_reaction_by_r²SCAN+rVV10_at_250_C": {"equation": "RuO₄ → RuO₃* + O*", "doubts": ["Some of these results are doubtful; see the notes after them."], "sort": "scission of its Ru–O bond", "lengths_at_its_top_Å": {"Ru–O, parting": 2.31}, "bader_charge_of_the_gas's_atoms_at_its_end_e": -2.4, "barrier_eV": "Its top lies below the bound state that is given.", "top_eV": {"r²SCAN+rVV10": -5.26, "rev-vdW-DF2": -4.54, "optB88-vdW": -4.56, "spread": "0.72 eV (14%)"}, "reaction_energy_eV": {"r²SCAN+rVV10": -5.64, "rev-vdW-DF2": -4.83, "optB88-vdW": -4.86, "spread": "0.81 eV (14%)"}, "vibrations": "calculated", "notes_on_the_results": {"doubts": ["One of its bonds parts where no saddle was located, so its saddle is that of another stage.", "Its reaction energy is that of a lower form of the product, to which no way was calculated."]}}, "log10_rate_of_the_fastest_reaction_per_site_per_second": {"r²SCAN+rVV10": [4.3, 4.3, 4.2], "rev-vdW-DF2": [4.3, 4.3, 4.2], "optB88-vdW": [4.3, 4.3, 4.2], "spread": [0.0, 0.0, 0.0]}, "notes_on_the_results": {"doubts": ["The search for poses also met a reacted state (RuO₄ → RuO₂* + O* + O*) at about -6.7 eV in r²SCAN+rVV10, below the bound molecule and every product on the surface that is given. No path to it is given, so the molecule may be held more firmly than these values and rates suggest.", "One of its paths starts from a minimum at about -5.3 eV in r²SCAN+rVV10, which lies below the bound molecule but wasn't counted as whole. A molecule that settles there is held more firmly, and may face higher barriers, than is given."]}}, "SiO₂": {"cell": "1.45 nm², 101 atoms before the gas, 1×1 k-points and 540 eV", "whole_molecule": {"held_by": "no bond or hydrogen bond, going by distances", "shortest_distances_Å": {"its Ru to the face's O": 3.24}, "bader_charge_of_the_bound_molecule_e": -0.02, "binding_energy_eV": {"r²SCAN+rVV10": -0.64, "rev-vdW-DF2": -0.49, "optB88-vdW": -0.7, "HSE06-D3(BJ)": -0.7, "ωB97M-V": -0.62, "spread": "0.21 eV (33%)"}, "vibrations": "calculated", "desorption": {"log10_prefactor_per_second_at_250_C": 15.2, "log10_rate_constant_per_second": {"r²SCAN+rVV10": [8.9, 10.1, 10.9], "rev-vdW-DF2": [10.6, 11.5, 12.1], "optB88-vdW": [8.2, 9.5, 10.4], "HSE06-D3(BJ)": [8.2, 9.6, 10.5], "ωB97M-V": [9.1, 10.3, 11.1], "spread": [2.4, 2.0, 1.7]}}}, "fastest_reaction_by_r²SCAN+rVV10_at_250_C": {"equation": "O–H* + RuO₄ → O–RuO₃(OH)*", "doubts": ["Some of these results are doubtful; see the notes after them."], "sort": "addition of the face's O–H to its oxo ligand", "lengths_at_its_top_Å": {"O–H, parting": 1.39, "H–O, forming": 1.07, "Ru–O, forming": 2.22}, "bader_charge_of_the_gas's_atoms_at_its_end_e": -0.1, "barrier_eV": {"r²SCAN+rVV10": 1.28, "rev-vdW-DF2": 1.2, "optB88-vdW": 1.24, "HSE06-D3(BJ)": 1.5, "ωB97M-V": 1.59, "spread": "0.39 eV (30%)"}, "top_eV": {"r²SCAN+rVV10": 0.64, "rev-vdW-DF2": 0.71, "optB88-vdW": 0.53, "HSE06-D3(BJ)": 0.81, "ωB97M-V": 0.97, "spread": "0.44 eV (69%)"}, "reaction_energy_eV": {"r²SCAN+rVV10": 0.51, "rev-vdW-DF2": 0.62, "optB88-vdW": 0.41, "HSE06-D3(BJ)": 0.64, "ωB97M-V": 0.67, "spread": "0.26 eV (51%)"}, "vibrations": "calculated", "log10_prefactor_per_second_at_250_C": 11.0, "notes_on_the_results": {"doubts": ["By r²SCAN+rVV10 at 250 °C its product mostly falls back, so its rate rests on the assumed further step, and would be higher if that is quicker."]}}, "log10_rate_of_the_fastest_reaction_per_site_per_second": {"r²SCAN+rVV10": [-19.1, -17.8, -16.9], "rev-vdW-DF2": [-20.4, -18.8, -17.7], "optB88-vdW": [-17.9, -16.8, -16.0], "HSE06-D3(BJ)": [-20.7, -19.1, -17.9], "ωB97M-V": [-21.1, -19.4, -18.2], "spread": [3.2, 2.6, 2.2]}}}, "inhibitor_on_the_clean_surfaces": {"Ru(0001)": {"cell": "1.01 nm², 64 atoms before the gas, 3×3 k-points and 510 eV", "doubts": ["Some of these results are doubtful; see the notes after them."], "whole_molecule": {"held_by": "1 bond between its N and the face's Ru", "shortest_distances_Å": {"its N to the face's Ru": 2.33}, "its_most_stretched_bond": "Si–N, by 5%", "bader_charge_of_the_bound_molecule_e": -0.02, "binding_energy_eV": {"r²SCAN+rVV10": -1.82, "rev-vdW-DF2": -1.41, "optB88-vdW": -1.52, "spread": "0.41 eV (23%)"}, "vibrations": "calculated", "desorption": {"log10_prefactor_per_second_at_250_C": 20.2, "log10_rate_constant_per_second": {"r²SCAN+rVV10": [-1.5, 2.7, 5.5], "rev-vdW-DF2": [3.5, 6.7, 8.9], "optB88-vdW": [2.1, 5.6, 7.9], "spread": [5.0, 4.0, 3.4]}}}, "fastest_reaction_by_r²SCAN+rVV10_at_250_C": {"equation": "SiMe₂(nBu)(NMe₂) → C₈H₂₀NSi* + H*, by C–H scission", "doubts": ["Some of these results are doubtful; see the notes after them."], "sort": "scission of one of its C–H bonds", "lengths_at_its_top_Å": {"C–H, parting": 1.45}, "bader_charge_of_the_gas's_atoms_at_its_end_e": -0.64, "barrier_eV": {"r²SCAN+rVV10": 0.28, "rev-vdW-DF2": 0.32, "optB88-vdW": 0.45, "spread": "0.17 eV (61%)"}, "top_eV": {"r²SCAN+rVV10": -1.54, "rev-vdW-DF2": -1.09, "optB88-vdW": -1.07, "spread": "0.47 eV (31%)"}, "reaction_energy_eV": {"r²SCAN+rVV10": -2.59, "rev-vdW-DF2": -2.1, "optB88-vdW": -2.04, "spread": "0.55 eV (21%)"}, "vibrations": "calculated", "log10_prefactor_per_second_at_250_C": 12.2, "notes_on_the_results": {"doubts": ["On its path the molecule comes near its periodic image, so the values include that contact.", "Its reaction energy is that of a lower form of the product, to which no way was calculated."]}}, "log10_rate_of_the_fastest_reaction_per_site_per_second": {"r²SCAN+rVV10": [5.3, 5.3, 5.2], "rev-vdW-DF2": [5.3, 5.3, 5.2], "optB88-vdW": [5.3, 5.3, 5.2], "spread": [0.0, 0.0, 0.0]}, "other_reactions": [{"equation": "SiMe₂(nBu)(NMe₂) → SiMe₂(nBu)* + NMe₂*", "doubts": ["Some of these results are doubtful; see the notes after them."], "r²SCAN+rVV10": {"top_eV": -0.75, "reaction_energy_eV": -2.39}, "notes_on_the_results": {"doubts": ["Another proposed path, which might be lower, came to nothing in DFT.", "On its path the molecule comes near its periodic image, so the values include that contact.", "Its reaction energy is that of a lower form of the product, to which no way was calculated."]}}], "notes_on_the_results": {"doubts": ["The bound molecule comes within 2.3 Å of its periodic image, so its energy includes that contact."]}}, "SiO₂": {"cell": "1.45 nm², 101 atoms before the gas, 1×1 k-points and 540 eV", "whole_molecule": {"held_by": "1 hydrogen bond between its N and the face's H", "shortest_distances_Å": {"its N to the face's H": 1.46}, "its_most_stretched_bond": "Si–N, by 4%", "bader_charge_of_the_bound_molecule_e": 0.16, "binding_energy_eV": {"r²SCAN+rVV10": -1.21, "rev-vdW-DF2": -1.17, "optB88-vdW": -1.47, "HSE06-D3(BJ)": -1.28, "ωB97M-V": -1.17, "spread": "0.30 eV (25%)"}, "vibrations": "calculated", "desorption": {"log10_prefactor_per_second_at_250_C": 19.7, "log10_rate_constant_per_second": {"r²SCAN+rVV10": [6.0, 8.6, 10.4], "rev-vdW-DF2": [6.5, 9.0, 10.7], "optB88-vdW": [2.8, 6.1, 8.2], "HSE06-D3(BJ)": [5.1, 7.9, 9.8], "ωB97M-V": [6.4, 9.0, 10.7], "spread": [3.7, 2.9, 2.5]}}}, "fastest_reaction_by_r²SCAN+rVV10_at_250_C": {"equation": "O–H* + SiMe₂(nBu)(NMe₂) → O–SiMe₂(nBu)* + HNMe₂", "sort": "exchange of its NMe₂ with the face's O–H", "lengths_at_its_top_Å": {"O–H, parting": 1.63, "H–N, forming": 1.02, "Si–O, forming": 1.86}, "barrier_eV": {"r²SCAN+rVV10": 0.55, "rev-vdW-DF2": 0.6, "optB88-vdW": 0.61, "HSE06-D3(BJ)": 0.63, "ωB97M-V": 0.49, "spread": "0.14 eV (25%)"}, "top_eV": {"r²SCAN+rVV10": -0.66, "rev-vdW-DF2": -0.57, "optB88-vdW": -0.87, "HSE06-D3(BJ)": -0.65, "ωB97M-V": -0.68, "spread": "0.30 eV (45%)"}, "reaction_energy_with_the_by_product_in_the_gas_eV": {"r²SCAN+rVV10": -1.2, "rev-vdW-DF2": -1.11, "optB88-vdW": -1.33, "HSE06-D3(BJ)": -1.29, "ωB97M-V": -1.23, "spread": "0.22 eV (18%)"}, "desorption_barrier_of_the_by_product_eV": {"r²SCAN+rVV10": 0.33, "rev-vdW-DF2": 0.29, "optB88-vdW": 0.4, "HSE06-D3(BJ)": 0.33, "ωB97M-V": 0.34, "spread": "0.11 eV (33%)"}, "vibrations": "calculated", "log10_prefactor_per_second_at_250_C": 11.9}, "log10_rate_of_the_fastest_reaction_per_site_per_second": {"r²SCAN+rVV10": [2.2, 1.4], "rev-vdW-DF2": [2.2, 1.3, 0.6], "optB88-vdW": [3.4, 4.1, 3.1], "HSE06-D3(BJ)": [2.9, 2.1, 1.4], "ωB97M-V": [3.6, 2.4, 1.6]}, "other_reactions": [{"equation": "SiMe₂(nBu)(NMe₂) → SiC₈H₂₁N(H)*, with what it took from the face in brackets", "doubts": ["Some of these results are doubtful; see the notes after them."], "r²SCAN+rVV10": {"top_eV": -0.83, "reaction_energy_eV": -1.52}, "notes_on_the_results": {"doubts": ["At 250 °C its product mostly falls back.", "Its saddle is very loose, or another motion's."]}}]}}, "inhibitor_layers": {"Ru(0001)": {"form": "a layer of SiC₈H₂₀N from SiMe₂(nBu)(NMe₂), held by C–Ru and N–Ru bonds (SiMe₂(nBu)(NMe₂) → SiC₈H₂₀N* + ½ H₂)", "molecules_in_the_cell": 3, "molecules_per_nm2": 1.9, "height_Å": 7.3, "bonds_to_the_face": {"C–Ru": {"for_each_molecule": 2.7, "mean_Å": 2.29}, "N–Ru": {"for_each_molecule": 1.0, "mean_Å": 2.35}}, "share_of_the_face_hidden_from_above": 0.91, "widest_opening_from_above_Å": 1.8, "widest_opening_with_one_missing_Å": 4.4, "energy_of_adding_the_first_eV": {"r²SCAN+rVV10": -1.97, "rev-vdW-DF2": -1.59, "optB88-vdW": -1.58, "spread": "0.39 eV (20%)"}, "loss_by_heat": {"equation": "C₈H₂₀NSi* → CH₂* + C₇H₁₈NSi*", "doubts": ["Only the scission of one of each molecule's Si–C bonds was searched. Its other bonds may part far sooner.", "Some of these results are doubtful; see the notes after them."], "top_eV": {"r²SCAN+rVV10": 0.27, "rev-vdW-DF2": 0.26, "optB88-vdW": 0.34, "spread": "0.08 eV (30%)"}, "reaction_energy_eV": {"r²SCAN+rVV10": -0.33, "rev-vdW-DF2": -0.25, "optB88-vdW": -0.1, "spread": "0.23 eV (70%)"}, "vibrations": "calculated and estimated", "log10_rate_of_crossing_its_top_per_molecule_per_second": {"r²SCAN+rVV10": [9.7, 10.2, 10.6], "rev-vdW-DF2": [9.8, 10.3, 10.7], "optB88-vdW": [8.8, 9.6, 10.1], "spread": [1.0, 0.7, 0.6]}, "notes_on_the_results": {"doubts": ["By r²SCAN+rVV10 at 250 °C its product mostly falls back, so its rate of crossing is an upper limit on its decomposing by this path.", "In C₈H₂₀NSi* → CH₂* + C₇H₁₈NSi* nothing was followed to the gas. Its products lie where the path ended, which may be far above their lowest places. So the molecule may decompose nearly as fast as it crosses that top."]}}}, "SiO₂": {"form": "a layer of SiC₆H₁₅ from SiMe₂(nBu)(NMe₂), held by Si–O bonds, in place of some of the face's H (SiMe₂(nBu)(NMe₂) + H* → SiC₆H₁₅* + C₂H₇N)", "molecules_in_the_cell": 3, "molecules_per_nm2": 2.1, "height_Å": 4.3, "bonds_to_the_face": {"Si–O": {"for_each_molecule": 1.0, "mean_Å": 1.68}}, "share_of_the_face_hidden_from_above": 0.86, "widest_opening_from_above_Å": 1.8, "widest_opening_with_one_missing_Å": 5.6, "face's_protons_left_in_the_cell": {"O–H": 3}, "energy_of_adding_the_first_eV": {"r²SCAN+rVV10": -1.31, "rev-vdW-DF2": -1.19, "optB88-vdW": -1.46, "HSE06-D3(BJ)": -1.39, "ωB97M-V": -1.35, "spread": "0.27 eV (21%)"}, "loss_by_heat": {"equation": "C₆H₁₅OSi* + H* → C₆H₁₆OSi", "doubts": ["Some of these results are doubtful; see the notes after them."], "top_eV": {"r²SCAN+rVV10": 2.04, "rev-vdW-DF2": 1.84, "optB88-vdW": 1.91, "HSE06-D3(BJ)": 1.98, "ωB97M-V": 2.04, "spread": "0.20 eV (10%)"}, "reaction_energy_with_the_by_product_in_the_gas_eV": {"r²SCAN+rVV10": 2.97, "rev-vdW-DF2": 2.71, "optB88-vdW": 3.21, "HSE06-D3(BJ)": 3.0, "ωB97M-V": 3.1, "spread": "0.50 eV (17%)"}, "vibrations": "calculated and estimated", "log10_rate_per_molecule_per_second": {"r²SCAN+rVV10": [-14.3, -7.8, -3.7], "rev-vdW-DF2": [-11.2, -5.3, -1.9], "optB88-vdW": [-17.1, -10.1, -5.3], "HSE06-D3(BJ)": [-14.7, -8.1, -3.7], "ωB97M-V": [-15.8, -9.0, -4.5], "spread": [5.9, 4.8, 3.4]}, "notes_on_the_results": {"doubts": ["A stretch of its way has no located saddle, and a higher one may lie there.", "Its top has no imaginary vibration among the atoms that were moved, so it's very flat, or needs more of the face to move.", "One of its bonds parts where no saddle was located, so its saddle is that of another stage."]}}, "loss_by_H₂": {"equation": "C₆H₁₅Si* + H₂ → C₆H₁₆Si + H*", "top_eV": {"r²SCAN+rVV10": 2.49, "rev-vdW-DF2": 2.4, "optB88-vdW": 2.44, "HSE06-D3(BJ)": 2.49, "ωB97M-V": 2.62, "spread": "0.22 eV (9%)"}, "reaction_energy_with_the_by_product_in_the_gas_eV": {"r²SCAN+rVV10": 1.74, "rev-vdW-DF2": 1.66, "optB88-vdW": 2.01, "HSE06-D3(BJ)": 1.72, "ωB97M-V": 1.81, "spread": "0.35 eV (20%)"}, "vibrations": "calculated", "log10_rate_per_molecule_per_second": {"r²SCAN+rVV10": [-27.4, -21.5, -17.6], "rev-vdW-DF2": [-26.2, -20.6, -16.8], "optB88-vdW": [-26.7, -21.0, -17.1], "HSE06-D3(BJ)": [-27.3, -21.5, -17.5], "ωB97M-V": [-28.8, -22.7, -18.5], "spread": [2.6, 2.1, 1.7]}}}}, "precursor_on_a_full_layer": {"Ru(0001)": {"note": "These take the layer as given, though r²SCAN+rVV10 doesn't show it to stay at 150 or 250 or 350 °C.", "cell": "1.57 nm², with 190 atoms in the slab and its layer, 2×2 k-points and a cutoff of 540 eV", "not_searched": ["No further reaction was searched, since in the learned potential the precursor reacts freely with the face itself."], "whole_molecule": "No adsorbed state in which it stays whole is given.", "fastest_reaction_by_r²SCAN+rVV10_at_250_C": {"equation": "RuO₄ → RuO₃* + O*", "doubts": ["Some of these results are doubtful; see the notes after them."], "sort": "scission of its Ru–O bond", "lengths_at_its_top_Å": {"Ru–O, parting": 2.3}, "top_eV": {"r²SCAN+rVV10": -4.74, "rev-vdW-DF2": -3.93, "optB88-vdW": -4.2, "spread": "0.81 eV (17%)"}, "vibrations": "from the clean face", "notes_on_the_results": {"doubts": ["Its saddle wasn't followed down to the reactants and the products.", "The search moved inhibitors by up to 2.6 Å across the face, and the energies include that. No barrier to those moves was calculated, so the layer may block more than this shows."]}}, "log10_rate_of_the_fastest_reaction_per_site_per_second": {"r²SCAN+rVV10": [4.3, 4.3, 4.2], "rev-vdW-DF2": [4.3, 4.3, 4.2], "optB88-vdW": [4.3, 4.3, 4.2], "spread": [0.0, 0.0, 0.0]}, "other_reactions": [{"equation": "RuO₄ → its products* (Ru–O parted)", "doubts": ["Some of these results are doubtful; see the notes after them."], "notes_on_the_results": {"doubts": ["No barrier was found.", "That nothing hinders its way from the gas is the learned potential's finding alone.", "The search moved inhibitors by up to 1.9 Å across the face, and the energies include that. No barrier to those moves was calculated, so the layer may block more than this shows."]}}], "notes_on_the_results": {"doubts": ["No sound bound state of the whole precursor was found, but a pose reacted as DFT relaxed it."]}}, "SiO₂": {"cell": "1.45 nm², with 164 atoms in the slab and its layer, 1×1 k-points and a cutoff of 540 eV", "whole_molecule": {"held_by": "no bond or hydrogen bond, going by distances", "shortest_distances_Å": {"its Ru to the face's O": 3.05}, "height_of_its_Ru_above_the_undisturbed_layer's_highest_heavy_atom_Å": -1.9, "bader_charge_of_the_bound_molecule_e": -0.06, "binding_energy_eV": {"r²SCAN+rVV10": -0.6, "rev-vdW-DF2": -0.49, "optB88-vdW": -0.68, "HSE06-D3(BJ)": -0.64, "spread": "0.19 eV (32%)"}, "vibrations": "estimated", "desorption": {"log10_prefactor_per_second_at_250_C": 15.4, "log10_rate_constant_per_second": {"r²SCAN+rVV10": [9.5, 10.7, 11.4], "rev-vdW-DF2": [10.8, 11.7, 12.3], "optB88-vdW": [8.6, 9.9, 10.8], "HSE06-D3(BJ)": [9.2, 10.4, 11.2], "spread": [2.2, 1.8, 1.5]}}}, "fastest_reaction_by_r²SCAN+rVV10_at_250_C": {"equation": "[C₆H₁₄Si]H* + RuO₄ → [C₆H₁₄Si]ORuO₂(OH)*, where the inhibitor's group is in square brackets", "sort": "an attack at a C–H bond of the inhibitor's, whose carbon is bonded to C", "lengths_at_its_top_Å": {"C–H, parting": 1.44, "H–O, forming": 1.14, "C–O, forming": 2.62}, "barrier_eV": {"r²SCAN+rVV10": 1.09, "rev-vdW-DF2": 1.01, "optB88-vdW": 1.09, "HSE06-D3(BJ)": 1.01, "spread": "0.08 eV (7%)"}, "top_eV": {"r²SCAN+rVV10": 0.49, "rev-vdW-DF2": 0.51, "optB88-vdW": 0.41, "HSE06-D3(BJ)": 0.38, "spread": "0.13 eV (27%)"}, "vibrations": "calculated and estimated", "log10_prefactor_per_second_at_250_C": 12.7}, "log10_rate_of_the_fastest_reaction_per_site_per_second": {"r²SCAN+rVV10": [-4.1, -3.1, -3.1], "rev-vdW-DF2": [-4.3, -4.2], "optB88-vdW": [-3.1, -3.1, -4.5], "HSE06-D3(BJ)": [-2.7, -2.0, -1.4]}, "other_reactions": [{"equation": "O–H* + RuO₄ → O–RuO₃(OH)*", "r²SCAN+rVV10": {"top_eV": 0.99}, "notes_on_the_results": {"doubts": ["At 250 °C its product mostly falls back."]}}]}}, "precursor_on_a_layer_with_one_molecule_missing": {"Ru(0001)": {"note": "These take the layer as given, though r²SCAN+rVV10 doesn't show it to stay at 150 or 250 or 350 °C.", "cell": "1.57 nm², with 160 atoms in the slab and its layer, 2×2 k-points and a cutoff of 540 eV", "not_searched": ["No further reaction was searched, since in the learned potential the precursor reacts freely with the face itself."], "whole_molecule": "No adsorbed state in which it stays whole is given.", "fastest_reaction_by_r²SCAN+rVV10_at_250_C": {"equation": "RuO₄ → RuO₃* + O*", "doubts": ["Some of these results are doubtful; see the notes after them."], "sort": "scission of its Ru–O bond", "lengths_at_its_top_Å": {"Ru–O, parting": 2.32}, "top_eV": {"rev-vdW-DF2": -4.62, "optB88-vdW": -4.78}, "vibrations": "from the clean face", "notes_on_the_results": {"doubts": ["Its saddle wasn't followed down to the reactants and the products."]}}, "log10_rate_of_the_fastest_reaction_per_site_per_second": {"r²SCAN+rVV10": [4.3, 4.3, 4.2], "rev-vdW-DF2": [4.3, 4.3, 4.2], "optB88-vdW": [4.3, 4.3, 4.2], "spread": [0.0, 0.0, 0.0]}, "other_reactions": [{"equation": "RuO₄ → its products* (Ru–O parted)", "doubts": ["Some of these results are doubtful; see the notes after them."], "notes_on_the_results": {"doubts": ["No barrier was found.", "That nothing hinders its way from the gas is the learned potential's finding alone."]}}], "notes_on_the_results": {"doubts": ["No sound bound state of the whole precursor was found, but a pose reacted as DFT relaxed it."]}}, "SiO₂": {"cell": "1.45 nm², with 143 atoms in the slab and its layer, 1×1 k-points and a cutoff of 540 eV", "whole_molecule": {"held_by": "no bond or hydrogen bond, going by distances", "shortest_distances_Å": {"its Ru to the face's O": 3.22}, "height_of_its_Ru_above_the_undisturbed_layer's_highest_heavy_atom_Å": -3.0, "bader_charge_of_the_bound_molecule_e": -0.03, "binding_energy_eV": {"r²SCAN+rVV10": -0.55, "rev-vdW-DF2": -0.39, "optB88-vdW": -0.58, "HSE06-D3(BJ)": -0.57, "spread": "0.19 eV (35%)"}, "vibrations": "estimated", "desorption": {"log10_prefactor_per_second_at_250_C": 15.4, "log10_rate_constant_per_second": {"r²SCAN+rVV10": [10.2, 11.2, 11.9], "rev-vdW-DF2": [12.1, 12.8, "at once"], "optB88-vdW": [9.8, 10.9, 11.6], "HSE06-D3(BJ)": [9.9, 11.0, 11.7], "spread": [2.3, 1.9, null]}}}, "fastest_reaction_by_r²SCAN+rVV10_at_250_C": {"equation": "[C₆H₁₄Si]H* + RuO₄ → [C₆H₁₄Si]ORuO₂(OH)*, where the inhibitor's group is in square brackets", "sort": "an attack at a C–H bond of the inhibitor's, whose carbon is bonded to C and Si", "lengths_at_its_top_Å": {"C–H, parting": 1.38, "H–O, forming": 1.18, "C–O, forming": 2.5}, "barrier_eV": {"r²SCAN+rVV10": 1.15, "rev-vdW-DF2": 1.05, "optB88-vdW": 1.14, "HSE06-D3(BJ)": 1.15, "spread": "0.10 eV (9%)"}, "top_eV": {"r²SCAN+rVV10": 0.6, "rev-vdW-DF2": 0.66, "optB88-vdW": 0.56, "HSE06-D3(BJ)": 0.58, "spread": "0.10 eV (17%)"}, "vibrations": "calculated and estimated", "log10_prefactor_per_second_at_250_C": 12.1}, "log10_rate_of_the_fastest_reaction_per_site_per_second": {"r²SCAN+rVV10": [-6.0, -4.7, -4.2], "rev-vdW-DF2": [-6.6, -5.5, -6.2], "optB88-vdW": [-5.5, -4.5], "HSE06-D3(BJ)": [-5.7, -4.5, -3.6]}, "other_reactions": [{"equation": "O–H* + RuO₄ → O–RuO₃(OH)*", "r²SCAN+rVV10": {"top_eV": 0.94}, "notes_on_the_results": {"doubts": ["At 250 °C its product mostly falls back."]}}]}}, "comparison": {"about": "These are calculated steps on ideal slabs, and no forecast of whether or where a film grows, even where the methods agree. A rule that we built on such steps called 22 of 50 published cases of selective deposition rightly (44%), where always saying “no selectivity” gets 25. What follows comes from the same states as the rates above. The precursor's uptake is how often an empty site gains it for at least a second. Where the bound molecule stays that long, every collision is assumed to count, less any that a calculated saddle before that state turns back. Otherwise it's the collisions times the chance of its likeliest reaction that leaves its central atom there. It has a range where a product can fall back or carry that atom off, or where the whole molecule, if it ignored its neighbours, would fill most sites but leaves within a second, as the further step that uses that state up takes a second or no time. Where r²SCAN+rVV10 has a by-product leave within that second, its calculated exit is the further step, and gives no range. By our own criterion the inhibitor stays where a lone molecule takes the layer's form within 100 s at 100 Pa, and then can't return to the gas within a second. A form that loses an H to a metal, or an acidic one to a bare metallic nitride's N or a metal's adsorbed O (whose hop to the metal is assumed), stays instead unless it's over 0.2 eV uphill in free energy, with that H adsorbed or gone as H₂ at 0.1 Pa, and always where we lack the H's energy. The layer is then taken to be complete, unless heat removes one of its molecules, or takes one over the top of a scission on a metal (other than a β hydrogen's), within a second, which may only thin it, and the precursor then has no rate. Nor has it where a form that wouldn't last crosses such a top, or loses one of two fragments other than H, sooner than it returns to the gas. Otherwise, where no form stays the surface is taken to be clean, though a few molecules may still break there, and where only another form does, whose layer wasn't calculated, the precursor has no rate. A layer is full by our own cut-off on what a further molecule gains, and a missing molecule's site is as it was before the inhibitor came. Further bonds, cross-links and reactions of a molecule's leftover ligands are left out, and only a few sorts of loss were searched. A form that has given off a by-product is assumed not to return, though on a hydroxylated oxide it might, by taking a neighbouring OH's proton.", "the_inhibitor's_fate": {"Ru(0001)": {"note": "These leave out a possible way of decomposing, which wasn't searched.", "r²SCAN+rVV10": ["thins or decomposes", "thins or decomposes", "thins or decomposes"], "rev-vdW-DF2": ["thins or decomposes", "thins or decomposes", "thins or decomposes"], "optB88-vdW": ["thins or decomposes", "thins or decomposes", "thins or decomposes"]}, "SiO₂": {"r²SCAN+rVV10": ["stays", "stays", "stays"], "rev-vdW-DF2": ["stays", "stays", "stays"], "optB88-vdW": ["stays", "stays", "stays"], "HSE06-D3(BJ)": ["stays", "stays", "stays"], "ωB97M-V": ["stays", "stays", "stays"]}}, "log10_of_the_precursor's_uptake_on_Ru(0001)_over_that_on_SiO₂": {"without the inhibitor": {"r²SCAN+rVV10": ["11.3 to 23.4", "10.0 to 22.0", "9.1 to 21.1"], "rev-vdW-DF2": ["12.2 to 24.7", "10.7 to 23.1", "9.6 to 21.9"], "optB88-vdW": ["10.1 to 22.2", "9.0 to 21.1", "8.2 to 20.3"], "spread": [2.5, 2.0, 1.6]}}, "at_250_C": {"the inhibitor": "By r²SCAN+rVV10, on Ru(0001) the inhibitor thins or decomposes, and on SiO₂ it stays. On Ru(0001) heat breaks up a better-held molecule of the layer in very roughly 10^-10 s (C₈H₂₀NSi* → CH₂* + C₇H₁₈NSi*, -0.3 eV), though its fragments may rejoin. What that leaves can differ from the calculated gap. On SiO₂ one more molecule would still lower the free energy, by about 0.7 eV, so a real layer may be denser, and may block better.", "without the inhibitor": "By r²SCAN+rVV10, on Ru(0001) the precursor binds by 4.8 eV and stays, and is assumed to be taken up at every collision, which is an upper limit, as any barrier on its way in is left out. On SiO₂ the precursor is taken up by reacting (O–H* + RuO₄ → O–RuO₃(OH)*), at under 10^-10 s⁻¹, or at about 10^-6 s⁻¹ if that product, which can fall back, is used up at once. Its calculated uptake is at least tenfold faster on Ru(0001) by all 3 methods."}}, "run_times": {"about": "Measured hours of all the calculations that this pair draws on, most of which other records share. A card is a GPU.", "programs": ["dft", "dft", "PET-MAD-S 1.6.0", "simple-dftd3 1.7"], "r²SCAN+rVV10": {"core_hours": 2835.71}, "rev-vdW-DF2": {"core_hours": 246.35}, "optB88-vdW": {"core_hours": 238.65}, "HSE06-D3(BJ)": {"core_hours": 67.58, "card_hours": 0.06}, "ωB97M-V": {"core_hours": 106.31, "card_hours": 0.12}, "searches, and other runs": {"core_hours": 586.26, "card_hours": 0.2}}}